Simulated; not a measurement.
{"formula": "AlAs", "space_group": "F-43m", "property": "a dopant's or impurity's charge states, levels and formation energy", "of": {"defect": "Re on Al's site"}, "series": ["Guests on Al's site in AlAs (F-43m)", "Re on Al's site in different crystals"], "results": {"r²SCAN": {"method": {"name": "r²SCAN supercell at one k-point, searched from several starting structures in PBEsol, corrected for its size, and set against HSE06's band edges, with the energies of the states that are stable or nearly so from a larger supercell of 128 atoms", "program": "VASP 6.6.1 for the supercells and the alignment of the band edges, and our DFT code for the host's permittivities, gap in HSE06 and competing phases, with our own scripts for the search, the relaxations and the size correction", "known_error": "As it's run here, against 33 measured levels of 4d and 5d metals on a site (21 in Si or Ge), this method was 0.18 eV off on average, or 14% of the gap (35% at worst), and mostly too high, where guessing mid-gap is 26% off. Any that it didn't find in the gap (5) count as at its edge. That passed our mark. The tests of the method as it's run here weren't blind: the calculation, and our rules for which values count, were refined after results on those cases had been seen, though nothing was fitted to them. Formation energies were checked only for 8 interstitial 3d metals in Si, and were 0.43 eV (16%) from measured ones on average, and mostly too low.", "formation_energies": "They are VASP's, all raised by 0.03 eV, which is our DFT code's difference from it on single points at a charge of 0, each with its own elements. That is because VASP's PAW files here are lighter."}, "values": {"host_band_gap_in_HSE06_eV": 2.09, "stable_charges": [2, 1, 0, -1], "transition_levels": [{"charges": "+2/+1", "above_valence_band_eV": 0.36, "below_conduction_band_eV": 1.73}, {"charges": "+1/0", "above_valence_band_eV": 0.84, "below_conduction_band_eV": 1.25}, {"charges": "0/-1", "above_valence_band_eV": 2.04, "below_conduction_band_eV": 0.05}], "formation_energy_with_fermi_level_at_valence_band_top_eV": {"+2": 1.69, "+1": 2.05, "0": 2.89, "-1": 4.92, "-2": 7.59}, "formation_energy_with_fermi_level_in_mid_gap_eV": 2.89, "growth_for_these_energies": {"favours_the_defect": "most", "chemical_potentials_from_elements_at_0_K_eV": {"Re": 0.0, "Al": -1.09}, "in_equilibrium_with": ["elemental Re", "solid Re₆As₁₃ (structure by analogy)"]}, "unpaired_electrons": {"+2": 2, "+1": 1, "0": 0, "-1": 1}}, "bader_charges": {"method": "Bader's partition of r²SCAN's density in our DFT code, on VASP's structures and spins, in units of e. They are usually much smaller than formal charges.", "by_the_cell's_charge": {"+2": {"guest": 0.6, "atom_that_it_replaces": 2.11, "nearest_neighbours": [{"element": "As", "count": 4, "mean_charge": -1.41, "in_the_perfect_crystal": -2.11}]}, "+1": {"guest": 0.53, "atom_that_it_replaces": 2.11, "nearest_neighbours": [{"element": "As", "count": 4, "mean_charge": -1.53, "in_the_perfect_crystal": -2.11}]}, "0": {"guest": 0.43, "atom_that_it_replaces": 2.11, "nearest_neighbours": [{"element": "As", "count": 4, "mean_charge": -1.64, "in_the_perfect_crystal": -2.11}]}, "−1": {"guest": 0.32, "atom_that_it_replaces": 2.11, "nearest_neighbours": [{"element": "As", "count": 4, "mean_charge": -1.73, "in_the_perfect_crystal": -2.11}]}}}, "second_code": {"method": "Our DFT code repeated the stable states in r²SCAN as single points on VASP's structures and spins, with its own PAW files and its own energies of the elements. It then searched each for a lower electronic state, with the spin free and the atoms held. The structures, the band edges, any change in a larger supercell and any hydrogen-like estimate are taken from the first calculation, so those aren't checked.", "levels_above_valence_band": {"(+2/+1)": {"VASP_eV": 0.36, "dft_eV": 0.37, "difference_as_percent_of_the_gap": 0.5}, "(+1/0)": {"VASP_eV": 0.84, "dft_eV": 0.86, "difference_as_percent_of_the_gap": 0.9}, "(0/−1)": {"VASP_eV": 2.04, "dft_eV": 2.03, "difference_as_percent_of_the_gap": -0.1}}, "formation_energy_from_the_elements_in_mid_gap": {"VASP_eV": 3.95, "dft_eV": 3.98, "difference_as_percent": 0.8}, "search_by_charge": {"+2": "It found no state more than 0.05 eV lower.", "+1": "It found no state more than 0.05 eV lower.", "0": "It found no state more than 0.05 eV lower.", "−1": "It found no state more than 0.05 eV lower."}}, "g0w0": {"method": "Our DFT code ran G₀W₀ from r²SCAN, without spin–orbit coupling, on the host's own cell, with a k-mesh of 4×4×4, and on the defect's closed shells, with the supercell's 54 sites and one k-point. A closed shell's quasiparticle gives the level with the atoms held, and our own code corrects that for the cell's size, taking its charge as a point. VASP's energy of the relaxation that follows is added where an electron leaves, and subtracted where one arrives. A level that takes several electrons at once is the mean of its steps. These levels weren't converged in the cell's size or checked against measurements, and a d or f level can depend strongly on the functional from which G₀W₀ starts.", "host's_gap_eV": 2.4, "levels": {"(+1/0)": {"r²SCAN's_level_as_percent_of_HSE06's_gap": 40, "G₀W₀'s_level_above_its_valence_band_eV": 0.98, "as_percent_of_its_gap": 41, "steps": [{"from_charge": 0, "to_charge": 1, "G₀W₀'s_level_with_the_atoms_held_eV": 0.86, "r²SCAN's_relaxation_energy_eV": 0.11, "change_in_a_larger_supercell_eV": 0.01}]}, "(0/−1)": {"r²SCAN's_level_as_percent_of_HSE06's_gap": 97, "G₀W₀'s_level_above_its_valence_band_eV": 2.18, "as_percent_of_its_gap": 91, "steps": [{"from_charge": 0, "to_charge": -1, "G₀W₀'s_level_with_the_atoms_held_eV": 2.28, "r²SCAN's_relaxation_energy_eV": 0.19, "change_in_a_larger_supercell_eV": 0.08}]}}}}, "HSE06": {"method": {"name": "HSE06 supercell at one k-point, with the atoms relaxed from where r²SCAN left them after a search in PBEsol, and corrected for its size, with r²SCAN's changes of energy in a larger supercell of 128 atoms", "program": "Our DFT code, after the semilocal runs in VASP 6.6.1, with our own scripts for the search, the relaxations and the size correction", "known_error": "As it's run here, against 33 measured levels of 4d and 5d metals on a site (21 in Si or Ge), this method was 0.12 eV off on average, or 10% of the gap (32% at worst), and mostly too high, where guessing mid-gap is 26% off. Any that it didn't find in the gap (6) count as at its edge. That passed our mark. The tests of the method as it's run here weren't blind: the calculation, and our rules for which values count, were refined after results on those cases had been seen, though nothing was fitted to them."}, "values": {"host_band_gap_eV": 2.09, "stable_charges": [2, 1, 0, -1], "transition_levels": [{"charges": "+2/+1", "above_valence_band_eV": 0.21, "below_conduction_band_eV": 1.88}, {"charges": "+1/0", "above_valence_band_eV": 0.74, "below_conduction_band_eV": 1.35}, {"charges": "0/-1", "above_valence_band_eV": 1.98, "below_conduction_band_eV": 0.11}], "capture_of_a_carrier": {"charge_before": 1, "captures": "electron", "zero_phonon_line_eV": 1.35, "relaxation_energy_eV": 0.1, "mean_phonon_energy_meV": null, "huang_rhys_factor": null, "classical_barrier_to_nonradiative_capture_eV": null, "emission_peak_if_radiative_eV": 1.24, "emission_width_at_300_K_eV": 0.17}}}, "DD-RSH-CAM": {"method": {"name": "DD-RSH-CAM supercell at one k-point, with the atoms relaxed from where r²SCAN left them after a search in PBEsol, and corrected for its size, with r²SCAN's changes of energy in a larger supercell of 128 atoms", "program": "Our DFT code, after the semilocal runs in VASP 6.6.1, with our own scripts for the search, the relaxations and the size correction", "known_error": "As it's run here, against 31 measured levels of 4d and 5d metals on a site (21 in Si or Ge), this method was 0.17 eV off on average, or 13% of the gap (32% at worst), and mostly too high, where guessing mid-gap is 25% off. Any that it didn't find in the gap (6) count as at its edge. That passed our mark. It gave no value for 2 more. The tests of the method as it's run here weren't blind: the calculation, and our rules for which values count, were refined after results on those cases had been seen, though nothing was fitted to them."}, "values": {"host_band_gap_eV": 2.23, "stable_charges": [2, 1, 0, -1], "transition_levels": [{"charges": "+2/+1", "above_valence_band_eV": 0.3, "below_conduction_band_eV": 1.93}, {"charges": "+1/0", "above_valence_band_eV": 0.79, "below_conduction_band_eV": 1.44}, {"charges": "0/-1", "above_valence_band_eV": 2.05, "below_conduction_band_eV": 0.19}], "capture_of_a_carrier": {"charge_before": 1, "captures": "electron", "zero_phonon_line_eV": 1.44, "relaxation_energy_eV": 0.11, "mean_phonon_energy_meV": null, "huang_rhys_factor": null, "classical_barrier_to_nonradiative_capture_eV": null, "emission_peak_if_radiative_eV": 1.34, "emission_width_at_300_K_eV": 0.17}}}}, "formation_energy_from_the_elements_in_mid_gap": {"about": "The guest comes from its element at 0 K, and any atom that it replaces returns to its own, so no compound limits their chemical potentials. The Fermi level is in the middle of HSE06's gap, and each method has its own lowest charge there. The elements have r²SCAN's structures and magnetic orders in each method, but for weak moments and moves worth under 0.05 eV, and any change that r²SCAN found in a larger supercell is added in each. Unless it's noted otherwise, the r²SCAN and rev-vdW-DF2 values are VASP's, shifted by our DFT code's difference from it on single points in r²SCAN. The HSE06 value comes from the same code and supercells as its levels, with no dispersion forces. The rev-vdW-DF2 value comes from single points in VASP on r²SCAN's structures and spins, at each charge within 0.5 eV of the lowest in r²SCAN. HSE06's and rev-vdW-DF2's formation energies haven't been checked against measurements. HSE06's value rests on elemental Re, and a hybrid is poorly suited to a metal with partly filled d bands.", "r²SCAN": {"program": "VASP, shifted towards our DFT code", "charge": 0, "energy_eV": 3.98}, "HSE06": {"program": "our DFT code", "charge": 0, "energy_eV": 3.93, "by_charge_with_fermi_level_at_valence_band_top_eV": {"+2": 2.98, "+1": 3.19, "0": 3.93, "−1": 5.91}}, "rev-vdW-DF2": {"program": "VASP, shifted towards our DFT code", "charge": 0, "energy_eV": 4.05}, "agreement": {"on_the_sign": "they agree", "spread_eV": 0.12, "spread_as_percent_of_the_mean_size": 3}}, "explaining_quantities": {"about": "These are for the first supercell, and the charges that came out stable, except those whose energy is only an estimate. Each functional relaxes from the last one's structure, and stops once it's predicted to gain under 8 meV more (16 in r²SCAN, after its first step), so distances may be a few hundredths of an Å off its own minimum, or still the last one's. One k-point can split bonds that should be equal, by as much as 6% for a soft centre in a narrow gap, and so a splitting of that size doesn't show a real distortion. A guest's move off its site may be false too. Orbitals are Kohn–Sham ones at the supercell's one k-point, which misses the band edges, and count from that functional's own valence-band top with no correction for the cell's charge, so they aren't transition levels. The nearest atoms needn't all be bonded.", "host_band_edges_on_r²SCAN's_structure_with_the_mean_potentials_aligned": {"r²SCAN": {"valence_band_top_eV": 0.0, "conduction_band_bottom_eV": 1.81}, "HSE06": {"valence_band_top_eV": -0.24, "conduction_band_bottom_eV": 1.85}}, "host_static_permittivity_in_r²SCAN_principal_values": [10.2, 10.2, 10.2], "r²SCAN": {"moments_and_shares": "within VASP's atomic spheres", "nearest_atoms_of_the_replaced_atom_Å": {"As": [2.46, 2.46, 2.46, 2.46]}, "by_charge": {"+2": {"nearest_atoms_Å": {"As": [2.42, 2.42, 2.43, 2.43]}, "guest_off_its_site_Å": 0.05, "largest_move_of_a_host_atom_Å": 0.09, "the_cell's_moment_μB": 2, "moment_on_the_guest_μB": 1.51, "highest_filled_orbital": {"eV": -0.25, "percent_on_the_guest": 3}, "lowest_empty_orbital": {"eV": 0.62, "percent_on_the_guest": 75}}, "+1": {"nearest_atoms_Å": {"As": [2.43, 2.43, 2.43, 2.44]}, "guest_off_its_site_Å": 0.04, "largest_move_of_a_host_atom_Å": 0.06, "the_cell's_moment_μB": 1, "moment_on_the_guest_μB": 0.79, "highest_filled_orbital": {"eV": 0.47, "percent_on_the_guest": 74}, "lowest_empty_orbital": {"eV": 0.84, "percent_on_the_guest": 76}}, "0": {"nearest_atoms_Å": {"As": [2.42, 2.42, 2.43, 2.44]}, "guest_off_its_site_Å": 0.02, "largest_move_of_a_host_atom_Å": 0.04, "the_cell's_moment_μB": 0, "highest_filled_orbital": {"eV": 0.71, "percent_on_the_guest": 76}, "lowest_empty_orbital": {"eV": 1.71, "percent_on_the_guest": 64}}, "-1": {"nearest_atoms_Å": {"As": [2.42, 2.42, 2.43, 2.44]}, "guest_off_its_site_Å": 0.08, "largest_move_of_a_host_atom_Å": 0.08, "the_cell's_moment_μB": 1, "moment_on_the_guest_μB": 0.5, "highest_filled_orbital": {"eV": 1.48, "percent_on_the_guest": 66}, "lowest_empty_orbital": {"eV": 2.11, "percent_on_the_guest": 62}}}}, "HSE06": {"moments_and_shares": "Hirshfeld's and Voronoi's, in our DFT code", "nearest_atoms_of_the_replaced_atom_Å": {"As": [2.46, 2.46, 2.46, 2.46]}, "by_charge": {"+2": {"nearest_atoms_Å": {"As": [2.4, 2.41, 2.41, 2.41]}, "guest_off_its_site_Å": 0.06, "largest_move_of_a_host_atom_Å": 0.1, "the_cell's_moment_μB": 2, "moment_on_the_guest_μB": 1.47, "highest_filled_orbital": {"eV": -0.3, "percent_on_the_guest": 2}, "lowest_empty_orbital": {"eV": 1.04, "percent_on_the_guest": 53}}, "+1": {"nearest_atoms_Å": {"As": [2.41, 2.41, 2.41, 2.41]}, "guest_off_its_site_Å": 0.04, "largest_move_of_a_host_atom_Å": 0.07, "the_cell's_moment_μB": 1, "moment_on_the_guest_μB": 0.77, "highest_filled_orbital": {"eV": 0.17, "percent_on_the_guest": 46}, "lowest_empty_orbital": {"eV": 1.32, "percent_on_the_guest": 54}}, "0": {"nearest_atoms_Å": {"As": [2.4, 2.4, 2.41, 2.41]}, "guest_off_its_site_Å": 0.01, "largest_move_of_a_host_atom_Å": 0.06, "the_cell's_moment_μB": 0, "highest_filled_orbital": {"eV": 0.45, "percent_on_the_guest": 50}, "lowest_empty_orbital": {"eV": 2.07, "percent_on_the_guest": 34}}, "-1": {"nearest_atoms_Å": {"As": [2.41, 2.41, 2.42, 2.43]}, "guest_off_its_site_Å": 0.1, "largest_move_of_a_host_atom_Å": 0.11, "the_cell's_moment_μB": 1, "moment_on_the_guest_μB": 0.56, "highest_filled_orbital": {"eV": 1.38, "percent_on_the_guest": 39}, "lowest_empty_orbital": {"eV": 2.48, "percent_on_the_guest": 22}}}}, "DD-RSH-CAM": {"moments_and_shares": "Hirshfeld's and Voronoi's, in our DFT code", "nearest_atoms_of_the_replaced_atom_Å": {"As": [2.46, 2.46, 2.46, 2.46]}, "by_charge": {"+2": {"nearest_atoms_Å": {"As": [2.41, 2.41, 2.42, 2.42]}, "guest_off_its_site_Å": 0.07, "largest_move_of_a_host_atom_Å": 0.1, "the_cell's_moment_μB": 2, "moment_on_the_guest_μB": 1.62, "highest_filled_orbital": {"eV": -0.3, "percent_on_the_guest": 2}, "lowest_empty_orbital": {"eV": 1.34, "percent_on_the_guest": 52}}, "+1": {"nearest_atoms_Å": {"As": [2.41, 2.41, 2.41, 2.41]}, "guest_off_its_site_Å": 0.05, "largest_move_of_a_host_atom_Å": 0.08, "the_cell's_moment_μB": 1, "moment_on_the_guest_μB": 0.82, "highest_filled_orbital": {"eV": 0.07, "percent_on_the_guest": 44}, "lowest_empty_orbital": {"eV": 1.56, "percent_on_the_guest": 52}}, "0": {"nearest_atoms_Å": {"As": [2.4, 2.4, 2.41, 2.41]}, "guest_off_its_site_Å": 0.02, "largest_move_of_a_host_atom_Å": 0.06, "the_cell's_moment_μB": 0, "highest_filled_orbital": {"eV": 0.29, "percent_on_the_guest": 46}, "lowest_empty_orbital": {"eV": 2.25, "percent_on_the_guest": 33}}, "-1": {"nearest_atoms_Å": {"As": [2.41, 2.41, 2.42, 2.43]}, "guest_off_its_site_Å": 0.1, "largest_move_of_a_host_atom_Å": 0.11, "the_cell's_moment_μB": 1, "moment_on_the_guest_μB": 0.58, "highest_filled_orbital": {"eV": 1.31, "percent_on_the_guest": 38}, "lowest_empty_orbital": {"eV": 2.64, "percent_on_the_guest": 20}}}}}, "structure": {"host": {"relaxed_in": "r²SCAN", "relaxed_by": "our DFT code", "cell": {"a": 5.679}, "sites": [["Al", "4a", 0, 0, 0], ["As", "4c", 0.25, 0.25, 0.25]], "starting_structure": "a measured one from the Crystallography Open Database"}, "defect_in_r²SCAN": {"supercell_vectors_Å": [[-8.518, 0.0, 8.518], [0.0, 8.518, 8.518], [-8.518, 8.518, 0.0]], "the_16_nearest_atoms_from_the_guest_by_charge_Å": {"+2": [["As", -1.38, 1.44, -1.37], ["As", 1.38, 1.45, 1.37], ["As", 1.42, -1.36, -1.43], ["As", -1.43, -1.36, 1.41], ["Al", 2.87, -2.82, 0.06], ["Al", 0.05, -2.82, 2.87], ["Al", -0.06, -2.82, -2.88], ["Al", -2.89, -2.82, -0.07], ["Al", 2.86, 0.01, 2.86], ["Al", -2.87, 0.01, -2.87], ["Al", -2.88, 0.12, 2.87], ["Al", 2.87, 0.12, -2.88], ["Al", -0.07, 2.92, 2.86], ["Al", 2.86, 2.92, -0.07], ["Al", 0.05, 2.92, -2.87], ["Al", -2.87, 2.92, 0.06]], "+1": [["As", 1.43, -1.38, -1.4], ["As", -1.44, -1.37, 1.4], ["As", 1.39, 1.44, 1.39], ["As", -1.4, 1.44, -1.38], ["Al", 0.03, -2.81, 2.86], ["Al", -0.04, -2.81, -2.86], ["Al", 2.87, -2.83, 0.04], ["Al", -2.87, -2.83, -0.04], ["Al", 2.85, 0.02, 2.86], ["Al", -2.86, 0.02, -2.86], ["Al", 2.85, 0.08, -2.86], ["Al", -2.86, 0.08, 2.86], ["Al", 2.84, 2.9, -0.04], ["Al", -2.85, 2.89, 0.04], ["Al", -0.04, 2.9, 2.86], ["Al", 0.03, 2.9, -2.86]], "0": [["As", 1.4, -1.39, -1.4], ["As", -1.4, -1.39, 1.4], ["As", 1.39, 1.42, 1.4], ["As", -1.4, 1.42, -1.39], ["Al", -0.02, -2.83, -2.84], ["Al", 2.84, -2.83, 0.02], ["Al", 2.84, 0.03, -2.84], ["Al", -2.85, -2.83, -0.01], ["Al", 0.01, -2.83, 2.85], ["Al", 2.84, 0.02, 2.85], ["Al", -2.85, 0.02, -2.84], ["Al", -2.85, 0.03, 2.85], ["Al", 2.83, 2.86, -0.01], ["Al", 0.01, 2.86, -2.84], ["Al", -0.02, 2.86, 2.84], ["Al", -2.85, 2.86, 0.02]], "-1": [["As", -1.34, -1.46, 1.39], ["As", 1.39, -1.45, -1.35], ["As", 1.46, 1.29, 1.46], ["As", -1.45, 1.32, -1.46], ["Al", -2.83, 2.75, -0.01], ["Al", -0.01, 2.76, -2.84], ["Al", 0.04, 2.74, 2.86], ["Al", 2.86, 2.74, 0.03], ["Al", -2.81, -0.09, 2.84], ["Al", 2.84, -0.09, -2.81], ["Al", -2.84, -0.08, -2.85], ["Al", -2.81, -2.89, 0.02], ["Al", 0.02, -2.9, -2.81], ["Al", 2.84, -2.89, 0.01], ["Al", 0.02, -2.9, 2.85], ["Al", 2.87, -0.08, 2.88]]}}}, "notes": {"on all the methods": ["Charges from +4 to −4 were calculated, in a supercell of 54 atoms whose images lie 12.0 Å apart. There, at one mean-value k-point, away from Γ, VASP relaxed 60 defect structures with PBEsol, and then, with r²SCAN, the best at each charge that the defect held. A relaxation stops, often at its first step in the second functional, once it is predicted to gain under 4 meV more in the first or 8 meV in the second (16 after its first step), and that gain is counted. One that runs out of steps may have up to 50 meV left. The size correction (after Kumagai and Oba) uses a static permittivity of 10.3. Of the structures in PBEsol, 16 began from random distortions, at charges of +2, +1, 0 and −1. Where PBEsol left other forms near the best there, the lowest few were relaxed in r²SCAN too. Last, three in PBEsol began from the best structure of a nearby charge. That stage found no clearly lower state that is counted.", "Only the nearest neighbours are listed, so longer bonds may be left out.", "Every value leaves out spin–orbit coupling, which in r²SCAN narrows the host's gap by 0.09 eV (5%). It is strong in the 5d shell of Re, so any level or spin that involves that shell is less sure.", "The host was relaxed with its symmetry kept. On a coarser k-mesh that both codes took, VASP's gap with the supercell's PAW files differs from our DFT code's in HSE06 by +0.011 eV (+0.5%), and in DD-RSH-CAM by +0.055 eV (+2.5%). The conduction-band bottom is set by our DFT code's gap, so depths below it from VASP's cells would change by as much against VASP's own.", "DD-RSH-CAM's share of exact exchange comes from the electronic permittivity in r²SCAN, and wasn't made self-consistent. Fitted to the screening in the random-phase approximation on r²SCAN's bands, its inverse range is 1.19 Å⁻¹.", "The search can still miss a lower structure. In 91 settled defects of a random sample, twelve further random starting structures at each charge that they held lowered the least energy at some Fermi level by over 0.1 eV in 11, in r²SCAN's first supercell. The median of those falls was 0.4 eV (17% of the gap), and the largest 1.9 eV. Counting unstable charges too, 27 of 424 states fell by over 0.1 eV. This record's values include no such further random structures.", "To scale any error here, 0.1 eV is 4.8% of this crystal's gap in HSE06. The tests and other runs of ours that the methods' notes cite mostly used earlier builds of the programs."], "on r²SCAN": ["Aligned by the mean electrostatic potential, HSE06's valence-band top lies 0.24 eV below r²SCAN's, and its conduction-band bottom 0.05 eV above r²SCAN's, whose gap is 1.81 eV with the supercell's settings. Unless it is said below, a deep level stays put while those edges move, so its depth changes by that edge's shift.", "With r²SCAN, VASP also relaxed the states that are stable or nearly so in a larger supercell, of 128 atoms whose images lie 16.1 Å apart, and corrected them likewise. That changed their energies by −0.02 eV at +2, +0.02 eV at +1, +0.03 eV at 0 and +0.11 eV at −1. The results include those changes, while the structures and the relaxation that follows a capture are the first cell's. Any other charge takes the change of the nearest one that was repeated. Counting from the valence-band top, the first cell alone gave (+2/+1) at 0.32 eV; (+1/0) at 0.83 eV; (0/−1) at 1.95 eV.", "At a charge of +2, with two unpaired electrons and 87% of the atoms' spin on one Re, it has 4 As at 2.43 Å, where Al had 4 As at 2.46 Å. At a charge of +1, with one unpaired electron and 86% of the atoms' spin on one Re, it has 4 As at 2.43 Å, where Al had 4 As at 2.46 Å. At a charge of 0, it has 4 As at 2.43 Å, where Al had 4 As at 2.46 Å. At a charge of −1, with one unpaired electron and 80% of the atoms' spin on one Re, it has 4 As at 2.43 Å, where Al had 4 As at 2.46 Å.", "Of that relaxation, 0.04 eV is the correction for the cell's size, mostly for the ions' polarisation beyond it. The motion and its forces are only those within the cell. By the forces that set off that motion, the phonons' mean energy is 39 meV, and so the Huang–Rhys factor is 3.5. That makes the band 0.17 eV wide at half its height in the cold, and 0.21 eV at 300 K. The two states' parabolas cross 2.3 eV up, which is the classical barrier to capture without light. Any error in HSE06's gap passes into these energies. Stiff modes rule the phonons' mean energy, so the Huang–Rhys factor is a lower bound. This isn't the light of a transition within Re's own d or f shells, which wasn't calculated. In our tests of an earlier version of this method in GaN, emission peaks were 0.15 to 0.9 eV too low, or 4 to 26% of its gap.", "Where Re has a partly filled d or f shell, its levels are less sure, since r²SCAN misplaces such a shell.", "With the Fermi level at the valence-band top, the formation energy is 3.41 eV at a charge of +4, 10.27 eV at −3 and 13.72 eV at −4. By these runs those charges are never stable, and in a larger cell the defect may not keep them.", "The level (0/−1) lies so near the conduction-band bottom that the charge −1 may not be stable.", "The chemical potentials rest on energies at 0 K in r²SCAN, by our DFT code, of the elements, the host and any competing phases, each relaxed within its symmetry and searched for lower magnetic states in small cells. Those phases were picked from lists of known and predicted crystals by earlier calculations and learned potentials' estimates, so one may have been missed. Unmeasured cells that seem to be only the host with a little of the guest weren't counted.", "The potentials depend on a compound of which our lists have no measured structure. If it isn't really so stable, the defect would usually cost less."], "on HSE06": ["Our DFT code then relaxed the perfect cell and eleven of the defect's structures in HSE06, on the same lattice. The perfect cell's atoms hardly moved. The valence-band top is the perfect cell's highest level, moved by HSE06's step from its k-point to the true top, and the gap of 2.1 eV is HSE06's by our DFT code.", "At each structure's end our DFT code searched for a lower electronic state, with the net spin free. The atoms were held in that search, so it can miss a state that is lower only once they have moved. For the states that count it found none more than 0.03 eV lower.", "With r²SCAN, VASP also relaxed the states that are stable or nearly so in a larger supercell, of 128 atoms whose images lie 16.1 Å apart, and corrected them likewise. That changed their energies by −0.02 eV at +2, +0.02 eV at +1, +0.03 eV at 0 and +0.11 eV at −1. HSE06 wasn't run in that cell, and its energies at those charges are given the same changes. Any other charge takes the change of the nearest one that was repeated.", "As the Fermi level rises through the gap, the defect's charge goes from +2 to +1, then 0, then −1. (+2/+1) lies 0.21 eV above the valence-band top and 1.88 eV below the conduction-band bottom. (+1/0) lies 0.74 eV above the valence-band top and 1.35 eV below the conduction-band bottom. (0/−1) lies 1.98 eV above the valence-band top and 0.11 eV below the conduction-band bottom.", "Counting from the valence-band top, the study from r²SCAN's energies, in the same gap, has (+2/+1) at 0.36 eV; (+1/0) at 0.84 eV; (0/−1) at 2.04 eV.", "At a charge of +2, with two unpaired electrons and 73% of the atoms' spin on one Re, it has 4 As at 2.41 Å, where Al had 4 As at 2.46 Å. At a charge of +1, with one unpaired electron and 76% of the atoms' spin on one Re, it has 4 As at 2.41 Å, where Al had 4 As at 2.46 Å. At a charge of 0, it has 4 As at 2.41 Å, where Al had 4 As at 2.46 Å. At a charge of −1, with one unpaired electron and 56% of the atoms' spin on one Re, it has 4 As at 2.42 Å, where Al had 4 As at 2.46 Å.", "The defect's own relaxation in HSE06 gained 0.03 eV at +4, 0.00 eV at +2, 0.01 eV at +1, 0.01 eV at 0, 0.01 eV at −1, 0.01 eV at −2, 0.02 eV at −3 and 0.01 eV at −4.", "At a charge of +1 the defect can capture an electron from the conduction-band bottom, which frees 1.35 eV. The atoms then move, by 0.9 amu^½ Å in mass-weighted distance, and give 0.10 eV to phonons, so the emission peaks at 1.24 eV. Of that relaxation, 0.04 eV is the correction for the cell's size, mostly for the ions' polarisation beyond it. The motion and its forces are only those within the cell. They relax too little within the cell for the phonons' energy to be told from noise, but by a classical estimate the band is 0.17 eV wide at half its height at 300 K. As it came, that energy is 41 meV, for a Huang–Rhys factor of 2.5, which is only for information. The two states' parabolas cross 3.7 eV up, which is the classical barrier to capture without light. Any error in HSE06's gap passes into these energies. This isn't the light of a transition within Re's own d or f shells, which wasn't calculated. With so little relaxation the barrier can't be told from noise either. This hybrid's light, as it's calculated here, wasn't checked against measurement.", "Where Re has a partly filled d or f shell, its levels are less sure, since its starting structures and spins come from semilocal functionals, and a hybrid too can misplace such a shell. That near the valence-band top, and at so high a charge, (+2/+1) may not lie in the gap at all, given the error of the correction for the cell's size.", "The level (0/−1) lies so near the conduction-band bottom that the charge −1 may not be stable."], "on DD-RSH-CAM": ["Our DFT code then relaxed the perfect cell and eleven of the defect's structures in DD-RSH-CAM, on the same lattice. The perfect cell's atoms hardly moved. The valence-band top is the perfect cell's highest level, moved by DD-RSH-CAM's step from its k-point to the true top, and the gap of 2.2 eV is DD-RSH-CAM's by our DFT code. DD-RSH-CAM's share of exact exchange falls from 100% at short range to 12% at long range, which is the inverse of the crystal's electronic permittivity, and is half way between at 0.4 Å.", "At each structure's end our DFT code searched for a lower electronic state, with the net spin free. The atoms were held in that search, so it can miss a state that is lower only once they have moved. For the states that count it found none more than 0.03 eV lower.", "With r²SCAN, VASP also relaxed the states that are stable or nearly so in a larger supercell, of 128 atoms whose images lie 16.1 Å apart, and corrected them likewise. That changed their energies by −0.02 eV at +2, +0.02 eV at +1, +0.03 eV at 0 and +0.11 eV at −1. DD-RSH-CAM wasn't run in that cell, and its energies at those charges are given the same changes. Any other charge takes the change of the nearest one that was repeated.", "As the Fermi level rises through the gap, the defect's charge goes from +2 to +1, then 0, then −1. (+2/+1) lies 0.30 eV above the valence-band top and 1.93 eV below the conduction-band bottom. (+1/0) lies 0.79 eV above the valence-band top and 1.44 eV below the conduction-band bottom. (0/−1) lies 2.05 eV above the valence-band top and 0.19 eV below the conduction-band bottom.", "Counting from the valence-band top, the study from r²SCAN's energies, in HSE06's gap of 2.1 eV, has (+2/+1) at 0.36 eV; (+1/0) at 0.84 eV; (0/−1) at 2.04 eV.", "At a charge of +2, with two unpaired electrons and 80% of the atoms' spin on one Re, it has 4 As at 2.41 Å, where Al had 4 As at 2.46 Å. At a charge of +1, with one unpaired electron and 79% of the atoms' spin on one Re, it has 4 As at 2.41 Å, where Al had 4 As at 2.46 Å. At a charge of 0, it has 4 As at 2.41 Å, where Al had 4 As at 2.46 Å. At a charge of −1, with one unpaired electron and 58% of the atoms' spin on one Re, it has 4 As at 2.42 Å, where Al had 4 As at 2.46 Å.", "The defect's own relaxation in DD-RSH-CAM gained 0.03 eV at +4, 0.00 eV at +2, 0.01 eV at +1, 0.01 eV at 0, 0.01 eV at −1, 0.01 eV at −2, 0.02 eV at −3 and 0.01 eV at −4.", "At a charge of +1 the defect can capture an electron from the conduction-band bottom, which frees 1.44 eV. The atoms then move, by 1.0 amu^½ Å in mass-weighted distance, and give 0.11 eV to phonons, so the emission peaks at 1.34 eV. Of that relaxation, 0.04 eV is the correction for the cell's size, mostly for the ions' polarisation beyond it. The motion and its forces are only those within the cell. They relax too little within the cell for the phonons' energy to be told from noise, but by a classical estimate the band is 0.17 eV wide at half its height at 300 K. As it came, that energy is 41 meV, for a Huang–Rhys factor of 2.6, which is only for information. The two states' parabolas cross 4.2 eV up, which is the classical barrier to capture without light. Any error in DD-RSH-CAM's gap passes into these energies. This isn't the light of a transition within Re's own d or f shells, which wasn't calculated. With so little relaxation the barrier can't be told from noise either. This hybrid's light, as it's calculated here, wasn't checked against measurement.", "Where Re has a partly filled d or f shell, its levels are less sure, since its starting structures and spins come from semilocal functionals, and a hybrid too can misplace such a shell."]}, "run_times": ["HSE06 single point, with a search for lower states, in our DFT code, 2 runs (54 atoms): 132 to 151 s each on 8 vCPUs (AMD EPYC).", "HSE06 relaxation, with a search for lower states, in our DFT code, 12 runs (54 atoms): 67 to 5,516 s each on 8 vCPUs (AMD EPYC, Intel Xeon).", "HSE06 band edges of the host in our DFT code (2 atoms): 9 s on 16 vCPUs (Intel Xeon).", "DD-RSH-CAM single point, with a search for lower states, in our DFT code, 2 runs (54 atoms): 140 to 579 s each on 8 vCPUs (AMD EPYC, Intel Xeon).", "DD-RSH-CAM relaxation, with a search for lower states, in our DFT code, 12 runs (54 atoms): 252 to 3,443 s each on 8 vCPUs (AMD EPYC, Intel Xeon).", "DD-RSH-CAM band edges of the host in our DFT code (2 atoms): 17 s on 16 vCPUs (Intel Xeon).", "HSE06 single point of a reference in our DFT code, 2 runs (1 to 2 atoms): 9 to 20 s each on 8 vCPUs (AMD EPYC).", "r²SCAN single point, with a search for lower states, in our DFT code, 5 runs (54 atoms): 54 to 232 s each on 8 vCPUs (AMD EPYC, Intel Xeon).", "r²SCAN single point of a reference in our DFT code, 2 runs (1 to 2 atoms): 3 to 13 s each on 8 vCPUs (AMD EPYC, Intel Xeon).", "G₀W₀ of the host in our DFT code (2 atoms): 10 s on 16 vCPUs (AMD EPYC).", "G₀W₀ of a doped supercell in our DFT code (54 atoms): 256 s on 16 vCPUs (Intel Xeon)."]}